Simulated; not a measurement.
{"formula": "Ba3Bi2TeO9", "space_group": "P-3c1", "property": "relaxed structure and ground state", "method": {"name": "HSEsol", "program": "dft", "in_general": "The crystal is relaxed with density functional theory in a plane-wave PAW code, using HSEsol, a hybrid of PBEsol with a quarter of exact exchange at short range, with spin. DFT starts from a learned potential's guess (PET-MAD or PET-OMat) where that lies near the starting structure, and from the starting structure too where the guess goes far. A few collinear magnetic orders are tried wherever a moment survives, and the relaxation keeps the starting symmetry unless such an order lowers it. All this is at 0 K, for perfectly ordered crystals, without zero-point energy, spin–orbit coupling, a Hubbard U or long-range dispersion forces. Here r²SCAN relaxes each crystal first and searches its magnetic orders. HSEsol then relaxes it again on a coarser k-mesh, and its energy is corrected to the usual mesh by the change that r²SCAN shows between the two. In HSE06, where we tested it, that leaves an error of about 2 meV per atom in an insulator, and up to 20 in a metal. Where both functionals give a crystal no moments and a gap of over 0.15 eV, and r²SCAN shows that the coarser mesh displaces its structure, that is corrected in the same way.", "caveats": ["Spin–orbit coupling, which is left out, may narrow this gap. In our tests on 266 insulators with bismuth, pooled over methods from PBE and r²SCAN to hybrids and G₀W₀, it took 0.45 eV off the gap in the median, and up to 1.7.", "HSEsol keeps HSE06's screening length, which HSE06's authors chose partly by its agreement with 13 solids' measured band gaps, and this crystal may have been among them."]}, "values": {"volume_Å3_per_atom": 15.96, "density_g_per_cm3": 7.64, "formation_energy_eV_per_atom": -2.001, "band_gap_eV": 3.0, "least_direct_gap_eV": 3.15, "magnetic_order": "none"}, "structure": {"cell": {"a": 6.151, "c": 14.613}, "sites": [["Ba", "2a", 0, 0, 0.25], ["Ba", "4d", "1/3", "2/3", 0.0814], ["Bi", "4d", "1/3", "2/3", 0.3328], ["Te", "2b", 0, 0, 0], ["O", "6f", 0.4452, 0, 0.25], ["O", "12g", 0.072, 0.2841, 0.9245]], "relaxed_in": "HSEsol", "starting_structure": "a measured one from the Crystallography Open Database", "before_relaxation": {"space_group": "P-3c1", "cell": {"a": 6.183, "c": 14.864}, "sites": [["Ba", "2a", 0, 0, 0.25], ["Ba", "4d", "1/3", "2/3", 0.081], ["Bi", "4d", "1/3", "2/3", 0.3314], ["Te", "2b", 0, 0, 0], ["O", "6f", 0.4543, 0, 0.25], ["O", "12g", 0.0866, 0.2882, 0.926]]}}, "measured": ["Measured at an unlisted temperature: a = 6.183 Å and c = 14.864 Å (Park and Woodward, International Journal of Inorganic Materials 2, 153, 2000; COD 1521722). The relaxed volume is 2.7% smaller. In the measured cell, the relaxed fractional coordinates put every atom within 0.09 Å of its measured place."], "notes_on_the_results": {"notes": ["Relaxed Ba₃Bi₂TeO₉: space group P-3c1, 30 atoms in the primitive cell, 15.96 Å³ per atom, 7.64 g/cm³", "Neighbours: Ba1 has 12 O (3 at 2.74, 6 at 3.00 and 3 at 3.41 Å) [distorted BaO₁₂ cuboctahedron]. Ba2 has 9 O (3 at 2.66, 3 at 3.06 and 3 at 3.10 Å) [3 more O at 3.52 Å]. Bi has 6 O (3 at 2.17 and 3 at 2.48 Å). Te has 6 O at 1.92 Å [TeO₆ octahedron]. O1 has 2 Bi at 2.17 Å (162° apart) and 4 Ba (1 at 2.74, 2 at 3.06 and 1 at 3.41 Å). O2 has 1 Te at 1.92 Å, 1 Bi at 2.48 Å and 3 Ba (1 at 2.66, 1 at 3.00 and 1 at 3.10 Å). The shortest Ba–Bi distance is 3.63 Å and Ba–Te 3.65 Å.", "Formation energy: −2.001 eV per atom, from bcc Ba (space group Im-3m), rhombohedral Bi (space group R-3m), trigonal Te (space group P3_121) and O₂ molecules.", "Magnetism: no moments.", "r²SCAN had relaxed the crystal to 16.51 Å³ per atom.", "Band gap (HSEsol): 3.00 eV, indirect, from a point near k = (0.01, 0.25, 0.12) to Γ. The least direct gap is 3.15 eV, at Γ. Spin–orbit coupling, which is left out, may narrow this gap. In our tests on 266 insulators with bismuth, pooled over methods from PBE and r²SCAN to hybrids and G₀W₀, it took 0.45 eV off the gap in the median, and up to 1.7. On this structure r²SCAN's gap is 2.56 eV, and its least direct gap is 2.69 eV. Here k is in the reciprocal axes of the conventional cell."]}, "run_times": {"this_calculation": ["r²SCAN single point (30 atoms, 36 k-points, spin-polarised): 11 s on 16 vCPUs (AMD EPYC).", "r²SCAN single point, 3 runs (30 atoms): from 8 s (9 k-points) to 27 s (72 k-points) on 4 vCPUs, summing to 55 s.", "r²SCAN relaxation (30 atoms, 36 k-points, 5 steps): 14 s on 16 vCPUs (AMD EPYC).", "HSEsol relaxation (30 atoms, 9 k-points, 8 steps): 5.8 min on 16 vCPUs (Intel Xeon).", "r²SCAN single point with band energies, 3 runs (30 atoms, 36 k-points): from 10 s (bands at 19 k-points) to 26 s (bands at 15 k-points) on 16 vCPUs (Intel Xeon), summing to 49 s.", "HSEsol single point with band energies (30 atoms, 36 k-points, bands at 1 k-point): 3.3 min on 16 vCPUs (AMD EPYC).", "Together these used 2.8 vCPU-hours."]}}